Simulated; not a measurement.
{"formula": "Ba3Cu", "space_group": "Cmcm", "property": "orbital make-up of the electronic states", "method": {"name": "r²SCAN+rVV10, with Löwdin's projections of the states", "program": "our DFT code", "known_error": "In our tests on 61 crystals, our DFT code and VASP agreed within 0.05 eV on a centre and 1 point on a share nine times in ten, but another choice of orbitals often changes a share by 10 to 60% of itself, and typically moves a centre by 0.1 eV, or by 0.3 for an early metal's d and 0.7 for a metal's p."}, "notes": ["Our DFT code projects the states on free atoms' orbitals, made orthogonal by Löwdin's method, and our own script averages over energy, so counts and shares are approximate.", "The remaining notes are on the crystal's structure and ground state.", "r²SCAN+rVV10 can give a metal moments that are too large, or that the real one lacks, and can choose the wrong order."], "caution": "Some of these results are doubtful; see the notes after them.", "values": {"filled_shells": null, "shares_at_the_fermi_level_percent": null}, "structure": {"cell": {"a": 4.391, "b": 14.537, "c": 11.585}, "sites": [["Ba", "4c", 0, 0.0939, 0.25], ["Ba", "8f", 0, 0.3596, 0.0785], ["Cu", "4c", 0, 0.7573, 0.25]], "relaxed_in": "r²SCAN+rVV10", "starting_structure": "a calculated one from the Alexandria database"}, "ground_state": {"method": "r²SCAN+rVV10", "program": "our DFT code", "energy_above_hull_meV_per_atom": 62, "magnetic_order": "ferromagnetic", "kind_of_order_is_decided_in_this_method": false}, "notes_on_the_results": {"notes": ["A run for this analysis departs from the ground state's: a moment differs by 0.48 μB. So one of the two isn't converged, or they are in different states. For that reason its figures, which follow, don't count as the crystal's values. Filled states per atom, of the shells that this analysis covers, with their centre, and in brackets their mean energies around the 10% and the 90% mark: Ba 5p, 6.0 electrons at −14.50 eV (−14.77 to −14.31); Cu 3d, 9.9 electrons at −2.83 eV (−2.94 to −2.75). Energies are from the Fermi level, and states are counted down to −12 eV, or −17 for Ba 5p. A shell may have gaps between its marks, and a little weight in a distant band can pull either one far out.", "A run for this analysis departs from the ground state's: a moment differs by 0.48 μB. So one of the two isn't converged, or they are in different states. For that reason its figures, which follow, don't count as the crystal's values. States at the Fermi level, per eV and per atom of each element: Ba 5d 0.979 and Cu 3d 0.036. So the states there are 83% Ba 5d, 1% Cu 3d and 16% in other orbitals. The d shell of Ba is wide enough to take in part of its neighbours' states, so its share can be too high. All the states, of both spins, per eV and atom: 0.890 at the Fermi level. Below it they average 0.887 over 0.3 eV and 0.796 over 1.5 eV, and above it 1.592 and 1.557. Within 1.5 eV of the Fermi level, and averaged over about 0.1 eV, that density is highest (1.96) at +0.75 eV. It is lowest (0.33) at the lower end of that range.", "The remaining notes are on the crystal's structure and ground state.", "The magnetic order is undecided, since a rougher run with opposed spins, which are slight within the atomic spheres, ended near or below parallel spins and wasn't followed up."]}, "run_times": {"this_property": ["Our DFT code, r²SCAN+rVV10 single point with density of states, 8 runs (8 atoms, 1,536-point k-mesh for the density of states, spin-polarised): from 3.5 min to 8.0 min (both of those: 243 k-points) on 16 vCPUs (AMD EPYC), summing to 45 min.", "Of these, the runs added for the analysis of the shells (methods run: r²SCAN+rVV10) used 6.0 vCPU-hours.", "Of these, the runs added for the analysis of the Fermi level (methods run: r²SCAN+rVV10) used 6.1 vCPU-hours.", "A calculation may also rest on runs that weren't added for it."]}}